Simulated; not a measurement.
{"formula": "SrCa3Mg", "space_group": "Pm-3m", "property": "relaxed structure and formation energy", "method": {"name": "r²SCAN", "program": "dft", "known_error": "On alloys and other crystals with few anions or none in our tests, it missed measured formation enthalpies by 0.05 eV per atom and volumes by 1.5% on average. Its competing phases and elements may have used any of our builds. Put on one zero, their energies agreed within 0.13 meV per atom in nine of ten, but about one magnetic run in fifty ended in another state."}, "notes": ["A learned potential took the relaxation's first steps, and DFT finished it. No distortion of lower symmetry was looked for, except any that an order of spins or orbitals brings, so the crystal may be unstable against one.", "The hull is built from a list of measured and predicted phases of these elements, in the same method. Most of those were relaxed by a learned potential and then loosely by DFT, which in a few left the potential's cell as it was.", "The states at the Fermi level are averaged over about 0.1 eV.", "A label such as Ca1 counts that element's sites, in the structure's order.", "The formation energy is relative to fcc Sr (ferromagnetic in r²SCAN, unlike the real metal; the moments lower that metal by about 8 meV per Sr atom), fcc Ca and hcp Mg.", "Our list of phases has no other structure of this formula, so none was compared."], "caution": "Some of these results are doubtful; see the notes after them.", "structure": {"cell": {"a": 8.51}, "sites": [["Sr", "3c", 0, 0.5, 0.5], ["Ca", "1b", 0.5, 0.5, 0.5], ["Ca", "8g", 0.2218, 0.2218, 0.2218], ["Mg", "3d", 0.5, 0, 0]], "relaxed_in": "r²SCAN", "before_relaxation": {"source": "a calculated one from the Alexandria database", "space_group": "Pm-3m", "cell": {"a": 8.466}, "sites": [["Sr", "3c", 0, 0.5, 0.5], ["Ca", "1b", 0.5, 0.5, 0.5], ["Ca", "8g", 0.2224, 0.2224, 0.2224], ["Mg", "3d", 0.5, 0, 0]]}}, "values": {"formation_energy_eV_per_atom": 0.038, "energy_above_hull_meV_per_atom": 80, "cohesive_energy_eV_per_atom": 1.91, "band_gap_eV": 0.0, "states_at_fermi_level_per_eV_per_atom": 0.99, "unenhanced_sommerfeld_coefficient_mJ_per_K2_per_mol_of_atoms": 2.32, "density_g_per_cm3": 1.88, "volume_Å3_per_atom": 41.09, "magnetic_order": "ferromagnetic", "kind_of_order_is_decided_in_this_method": true, "net_moment_μB_per_formula_unit": 0.35, "dimensions_of_bonding": 3, "is_polar": false, "nearest_neighbours_Å": {"Ca–Mg": 3.57, "Ca–Ca": 3.77, "Sr–Ca": 3.84}, "neighbours": {"Sr": "10 Ca (8 at 3.84 and 2 at 4.25 Å) and 4 Mg at 4.25 Å", "Ca1": "8 Ca at 4.10 Å and 6 Sr at 4.25 Å", "Ca2": "3 Mg at 3.57 Å, 4 Ca (3 at 3.77 and 1 at 4.10 Å) and 3 Sr at 3.84 Å", "Mg": "8 Ca at 3.57 Å and 4 Sr at 4.25 Å [cuboctahedron]"}, "lowest_mixture_of_other_formulas": [{"formula": "Ca", "share_of_atoms": 0.4}, {"formula": "CaMg2", "space_group": "P6_3/mmc", "share_of_atoms": 0.3, "formation_energy_eV_per_atom": -0.131, "structure_is_from": "the Materials Project"}, {"formula": "Sr2Ca", "space_group": "P-3m1", "share_of_atoms": 0.3, "formation_energy_eV_per_atom": -0.01, "structure_is_from": "our own calculations"}], "energy_above_that_mixture_meV_per_atom": 80}, "notes_on_the_results": {"notes": ["DFT often gives a metal weak moments that the real one lacks, so this one's may not be real."]}, "run_times": {"relaxation_and_ground_state": ["The learned potential PET-MAD, first guess at the structure, which DFT may not use (15 atoms): 17 s on 4 vCPUs (AMD EPYC).", "r²SCAN single point, 6 runs (15 atoms): from 23 s to 41 s (both of those: 54 k-points, spin-polarised, light settings) on 4 vCPUs, summing to 2.8 min.", "r²SCAN single point (30 atoms, 32 k-points, spin-polarised, light settings): 59 s on 16 vCPUs (AMD EPYC).", "r²SCAN relaxation, 3 runs (15 atoms): from 8 s (128 k-points, 2 steps) to 22 s (54 k-points, spin-polarised, 5 steps) on 16 vCPUs (AMD EPYC), summing to 51 s.", "r²SCAN single point with band energies (15 atoms, 128 k-points, bands at 36 k-points, spin-polarised): 34 s on 16 vCPUs (AMD EPYC).", "Together these used 51 vCPU-minutes."]}}